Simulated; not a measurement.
{"formula": "KDy2Cl7", "space_group": "P2_1/c", "property": "electronic permittivity and Born charges", "method": {"name": "HSE06 perturbation theory, with the ions held, on the structure from r²SCAN+rVV10", "program": "our DFT code", "known_error": "In our tests of HSE06 on 19 crystals without moments, the electronic permittivity was typically 2% from the measured one, and at worst 35% too low, but no tested crystal had 4f in the core."}, "notes": ["The indices and the reflectance, at normal incidence, hold well below the gap and above the vibrations, and the polarisability is by Clausius and Mossotti's relation. A single permittivity is a mean over directions, and the single index and the reflectance follow from the mean electronic permittivity. The principal indices are listed lowest first, and the birefringence is their spread.", "Tensors have x along a and y in the plane of a and b, and a Born tensor is that of the atom at its site's listed position, with a row for each direction of the field. An element's sites are numbered in the structure's order.", "The structure's stability wasn't tested in HSE06.", "The remaining notes are on the crystal's structure and ground state.", "Dy is calculated as trivalent, with its 4f electrons held in the core, so their moment and levels are left out. Its PAW file is pslibrary's, regenerated with an added f projector that was set by agreement with VASP.", "The gap in r²SCAN+rVV10 is usually too narrow, but the 4f levels that are left out, above all Pr's and Tb's, can really lie inside a wide gap, and make the real one narrower still."], "caution": "Some of these results are doubtful; see the notes after them.", "values": {"electronic_permittivity": 2.94, "refractive_index": 1.71, "principal_refractive_indices": [1.661, 1.731, 1.746], "birefringence": 0.085, "reflectance_below_the_gap": 0.069, "electronic_polarisability_Å3_per_formula_unit": 24.9, "electronic_permittivity_tensor": [[2.99, 0, -0.02], [0, 3.05, 0], [-0.02, 0, 2.76]], "born_charges_e": [{"site": "K", "mean": 1.28, "tensor": [[1.29, -0.03, -0.04], [-0.02, 1.24, -0.02], [-0.07, -0.09, 1.31]]}, {"site": "Dy1", "mean": 3.41, "tensor": [[3.69, 0.01, -0.06], [0.1, 3.8, -0.02], [-0.04, -0.08, 2.74]]}, {"site": "Dy2", "mean": 3.42, "tensor": [[3.66, 0.04, 0.01], [-0.14, 3.91, -0.07], [-0.02, -0.02, 2.68]]}, {"site": "Cl1", "mean": -1.15, "tensor": [[-1.13, 0.08, 0.33], [0.11, -1.57, 0.02], [0.32, 0, -0.73]]}, {"site": "Cl2", "mean": -1.16, "tensor": [[-1.41, 0.55, 0.02], [0.56, -1.04, 0.15], [0.06, 0.13, -1.04]]}, {"site": "Cl3", "mean": -1.14, "tensor": [[-1.41, 0.54, -0.16], [0.52, -1.09, -0.1], [-0.13, -0.14, -0.93]]}, {"site": "Cl4", "mean": -1.16, "tensor": [[-0.74, 0.09, -0.01], [0.14, -1.5, -0.02], [0.01, -0.04, -1.24]]}, {"site": "Cl5", "mean": -1.17, "tensor": [[-1.36, 0.5, 0.12], [0.5, -1.17, 0.13], [0.1, 0.15, -0.98]]}, {"site": "Cl6", "mean": -1.16, "tensor": [[-1.4, 0.57, 0.06], [0.57, -1.07, 0.02], [0.04, 0.05, -1.02]]}, {"site": "Cl7", "mean": -1.17, "tensor": [[-1.19, -0.05, -0.28], [-0.02, -1.52, -0.06], [-0.27, -0.08, -0.79]]}]}, "structure": {"cell": {"a": 6.82, "b": 12.525, "c": 12.459, "beta": 90.4}, "sites": [["K", "4e", 0.3018, 0.2089, 0.4591], ["Dy", "4e", 0.2097, 0.6614, 0.7532], ["Dy", "4e", 0.2872, 0.5363, 0.2626], ["Cl", "4e", 0.0153, 0.6713, 0.3349], ["Cl", "4e", 0.0627, 0.067, 0.6217], ["Cl", "4e", 0.0605, 0.0918, 0.8852], ["Cl", "4e", 0.2357, 0.6844, 0.0994], ["Cl", "4e", 0.4222, 0.5223, 0.8716], ["Cl", "4e", 0.4556, 0.5707, 0.6132], ["Cl", "4e", 0.5072, 0.7085, 0.3197]], "relaxed_in": "r²SCAN+rVV10", "starting_structure": "a measured one from the Crystallography Open Database"}, "ground_state": {"method": "r²SCAN+rVV10", "program": "our DFT code", "energy_above_hull_meV_per_atom": 0, "magnetic_order_without_4f_moments": "none"}, "notes_on_the_results": {"notes": ["The field's k-mesh was a little too coarse. So HSE06's response is corrected by two thirds of the change that r²SCAN shows from that mesh to a converged one, since HSE06's electronic permittivity changed by about that share in our tests. Uncorrected, the mean electronic permittivity is 2.92.", "The remaining notes are on the crystal's structure and ground state.", "The crystal's relaxation moved far from the starting structure."]}, "run_times": {"this_property": ["Our DFT code, HSE06 single point (40 atoms, 4 k-points): 3.6 min on 16 vCPUs (Intel Xeon).", "Our DFT code, HSE06 DFPT permittivity and Born charges with their ground state (40 atoms, 4 k-points): 15 min on 32 vCPUs (AMD EPYC).", "Our DFT code, r²SCAN DFPT permittivity and Born charges with their ground state, 2 runs (40 atoms): 96 s (4 k-points) and 13 min (8 k-points, 48-point k-mesh for the field's response in a reduced basis) on 16 vCPUs.", "Together these used 13 vCPU-hours."]}}